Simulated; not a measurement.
{"material": "amorphous SiO₂/largely crystalline HfO₂ with an oxide layer of 50% Gd and 50% Sc, at 3.6×10¹⁴ cations/cm²", "family": "thinner and thicker dipole layers between amorphous silica and largely crystalline hafnia", "design": {"dopant": "Gd", "codopant": "Sc", "share": 50, "cations": 4}, "added_cations_1e14_per_cm2": {"Gd": 1.81, "Sc": 1.81}, "method": "Learned potentials made this structure. NEP89 quenched the two films, and PET-MAD relaxed them, and then, with every mass set to 25 u, melted the middle of the stack at 5000 K, held it at 3200 K for 4.5 ps, cooled it to 1400 K in 9 ps and then to 100 K, and relaxed it. r²SCAN in VASP at 420 eV (PAW, Γ point, dipole correction) then relaxed it for up to 12 steps, towards 0.12 eV/Å. Atoms tagged 0 stayed where the potentials put them, and those tagged 2 moved as one body. A threshold shift is the vacuum step of a blank, which is the same stack with a layer of HfO₂, less this stack's. The learned potential is poor for open 4f shells, so it melted Y in place of Gd, and only the DFT relaxation tells the two apart. There Gd is trivalent, with its 4f electrons held in the core, so their levels are left out of the gap. Our DFT code has no PAW file of Eu, Gd or Yb with 4f in the core, so VASP calculated these cells. The undoped ones are our DFT code's. The blank's layer has as many cations as this one. What HSE06 adds to the blank is taken from a blank with eight. No cell was tested for whether bonds still join the silica to the hafnia.", "check_against_measurements": "At this dose the method failed its check. With La, Al and Y, mean shifts from the blank were 0.165 V off, where predicting no shift gives 0.166, though the three came out in the measured order. From the stack with no layer, which wasn't the check's zero, they were 0.05 V off. The measured values were interpolated or scaled from other doses, and the other elements and quantities are unchecked at this one. Measured with Gd alone, in other stacks: about −0.35 V from a cap of unknown dose, though +0.11 V without the gate's silicon overlayer (Caraveo-Frescas et al., Applied Physics Letters, 2012). Measured with Sc alone, in other stacks: −0.05 V for a whole film of its oxide, with fixed charge taken out (Adachi et al., ECS Transactions 11(4), 157, 2007).", "limits": "There is no silicon channel, gate metal or fixed charge, and the layer was put at the interface by hand. The potentials have no explicit long-range electrostatics. PET-MAD's energies favour large dipoles more than r²SCAN's do, so it probably exaggerates differences between layers. The slab's free faces can set its gap. The melt's height is fixed by an assumed volume for each oxide, which the added thickness mostly repeats.", "note": "This is one small glass. Its step scatters from glass to glass by 0.6 to 1.2 V, depending on the layer, so only the mean of many is a prediction. A state's shares are of its weight inside VASP's PAW spheres, and another division would give other shares.", "zero_of_the_shifts": "The blank only adds HfO₂ to HfO₂, which should shift nothing, yet its vacuum step lies 0.21 ± 0.05 V from that of the stack with no layer, for an unknown cause. So the zero of these shifts is unsure by about that much, and those from the blank were mostly more negative than the measured ones. This layer's mean shift is negative from the blank and positive from the stack with no layer, so the calculation doesn't show which way it moves a threshold.", "threshold_shift_of_all_cells_V": {"mean": -0.132, "standard_error": 0.083, "cells": 128, "mean_from_the_stack_with_no_layer": 0.081}, "r2SCAN": {"vacuum_step_hafnia_less_silica_eV": -1.555, "slab_gap_eV": 3.876, "highest_filled_state_shares": {"O": 0.94, "Si": 0.0, "Hf": 0.03, "Gd": 0.02, "Sc": 0.01}, "lowest_empty_state_shares": {"O": 0.16, "Si": 0.0, "Hf": 0.84, "Gd": 0.0, "Sc": 0.0}, "threshold_shift_V": 0.092, "largest_force_left_eV_per_angstrom": 0.236, "dopants": {"Gd": {"effective_coordination_number": 5.38, "oxygen_bond_angstrom": 2.29, "share_of_its_oxygens_on_Si": 0.5, "share_of_its_oxygens_on_Hf": 0.58}, "Sc": {"effective_coordination_number": 4.51, "oxygen_bond_angstrom": 2.08, "share_of_its_oxygens_on_Si": 0.33, "share_of_its_oxygens_on_Hf": 0.67}}, "Si_O_Si_bridges": 43, "oxygens_on_one_Si": 10, "O_O_bonds": 0}, "structure_from_the_learned_potentials": {"cell_angstrom": [10.5, 10.5, 28.0], "elements": "O Si O Si O O Si Si O Si O Si O O O O Si O O O O Si Si O O O Si O O O O O Si O O O O Si O O O O Si O O Si Si Si O O O Si O O Si O O O O O O Si Si O O O O O Si Si Si Si O O O O O Hf O Hf O Hf O O O O Hf O O O Hf O O O Hf Hf O O O O O Hf O O O Hf O O O O O Hf Hf Hf Hf Hf Hf O O Hf O O O O Hf Hf O Hf O O Hf O Hf O O O O Hf Hf Hf O O O O O Gd O O Gd Sc O Sc O O", "tags": "1100011110000011101010000110011010101000100101000000110010011111111111001212111211112212122112111112212212221221121221222122121222221111221212111111111111", "positions_angstrom": [[3.57, 9.776, 14.047], [7.424, 3.804, 10.866], [5.775, 4.204, 5.631], [0.482, 7.724, 6.274], [7.397, 4.171, 7.64], [2.843, 3.72, 10.024], [5.531, 10.278, 11.0], [4.484, 7.551, 11.824], [6.559, 3.88, 12.224], [7.151, 4.893, 6.194], [1.87, 5.605, 8.509], [2.647, 4.184, 8.52], [4.549, 8.046, 6.532], [10.038, 4.964, 7.505], [7.02, 2.665, 9.765], [1.606, 1.885, 11.343], [6.427, 6.483, 9.852], [0.224, 9.252, 5.73], [7.512, 7.704, 9.859], [6.677, 8.81, 7.645], [5.439, 0.876, 12.14], [1.114, 0.074, 6.182], [10.056, 5.0, 5.874], [2.691, 8.866, 8.435], [0.391, 0.531, 7.55], [5.555, 4.36, 14.814], [2.138, 3.474, 11.455], [0.072, 7.45, 7.849], [1.223, 1.496, 5.401], [10.136, 5.909, 9.97], [10.28, 0.338, 12.366], [8.544, 4.627, 5.37], [2.843, 9.262, 9.993], [0.797, 4.043, 5.394], [3.177, 3.44, 12.627], [3.434, 2.932, 5.685], [6.765, 10.183, 9.935], [5.918, 7.465, 7.163], [4.088, 4.281, 7.784], [10.306, 6.548, 5.392], [1.267, 1.407, 14.27], [8.363, 1.619, 7.735], [0.286, 5.98, 8.53], [0.935, 4.493, 11.722], [2.669, 10.062, 6.235], [8.955, 6.373, 13.934], [9.507, 0.617, 8.358], [7.537, 9.067, 8.99], [5.611, 6.534, 8.455], [2.092, 7.518, 6.222], [8.942, 9.605, 8.462], [4.738, 3.371, 6.588], [9.011, 3.792, 11.247], [9.955, 1.107, 9.854], [7.131, 2.637, 8.125], [1.788, 3.089, 7.647], [7.956, 5.127, 14.144], [5.706, 2.26, 7.358], [6.842, 6.506, 6.226], [8.259, 7.838, 14.17], [4.1, 10.289, 10.173], [0.534, 0.702, 10.984], [6.826, 4.015, 13.844], [9.529, 6.185, 12.425], [7.294, 5.185, 10.061], [3.165, 7.996, 10.974], [5.515, 8.862, 11.901], [1.472, 9.961, 10.495], [0.114, 0.269, 13.961], [9.993, 5.091, 11.357], [1.808, 2.898, 6.01], [3.081, 8.616, 6.87], [3.884, 2.182, 14.88], [2.044, 8.985, 22.626], [10.385, 4.744, 17.51], [5.544, 8.983, 22.622], [5.89, 8.019, 18.731], [1.235, 6.181, 17.23], [5.637, 0.396, 18.892], [3.795, 2.585, 22.188], [5.635, 4.15, 19.073], [3.735, 4.102, 18.219], [7.376, 1.742, 17.066], [3.956, 9.288, 17.541], [3.797, 4.055, 20.798], [7.296, 4.054, 20.806], [9.159, 0.708, 16.978], [2.053, 6.542, 22.571], [1.91, 7.625, 18.596], [0.294, 4.058, 20.81], [7.294, 2.581, 22.193], [2.669, 4.352, 16.342], [4.825, 2.425, 17.468], [9.044, 6.541, 22.578], [3.618, 0.73, 18.306], [3.974, 7.629, 18.726], [4.145, 6.02, 17.616], [8.118, 9.329, 16.726], [1.998, 4.953, 18.991], [2.048, 3.734, 22.618], [7.298, 1.328, 20.607], [5.76, 2.04, 15.607], [3.803, 6.583, 20.612], [0.287, 1.332, 20.612], [2.349, 2.5, 18.249], [5.547, 5.172, 21.094], [0.292, 9.303, 20.813], [7.297, 6.581, 20.616], [9.308, 10.372, 18.913], [3.793, 9.303, 20.806], [9.042, 3.732, 22.626], [9.638, 8.438, 15.592], [6.835, 2.466, 18.862], [3.796, 7.834, 22.199], [0.379, 9.014, 18.599], [0.294, 7.836, 22.206], [9.044, 5.173, 21.102], [1.967, 10.306, 19.074], [5.546, 1.289, 22.558], [7.295, 7.833, 22.202], [3.793, 1.328, 20.607], [0.369, 9.833, 16.801], [7.297, 9.3, 20.808], [5.546, 6.539, 22.572], [2.087, 2.359, 15.932], [0.293, 2.585, 22.196], [5.801, 0.055, 15.537], [5.545, 10.417, 21.089], [0.296, 6.584, 20.621], [9.042, 8.984, 22.63], [2.043, 10.42, 21.095], [5.542, 3.731, 22.619], [6.146, 9.211, 17.193], [2.322, 7.266, 15.842], [2.725, 0.615, 16.517], [0.681, 9.26, 14.326], [2.043, 1.293, 22.563], [9.043, 10.421, 21.096], [0.266, 3.244, 18.589], [2.047, 5.174, 21.096], [7.205, 2.535, 14.361], [9.041, 1.29, 22.569], [0.154, 2.1, 16.88], [5.51, 7.91, 15.761], [9.316, 0.33, 14.931], [4.187, 6.054, 15.282], [10.164, 7.494, 17.427], [4.354, 7.173, 13.365], [3.442, 1.315, 12.979], [2.403, 9.287, 15.578], [5.303, 6.452, 11.0], [5.394, 9.082, 14.134], [8.815, 2.915, 18.944], [10.141, 6.495, 15.05]]}, "structure_after_r2SCAN": {"cell_angstrom": [10.5, 10.5, 28.0], "elements": "O Si O Si O O Si Si O Si O Si O O O O Si O O O O Si Si O O O Si O O O O O Si O O O O Si O O O O Si O O Si Si Si O O O Si O O Si O O O O O O Si Si O O O O O Si Si Si Si O O O O O Hf O Hf O Hf O O O O Hf O O O Hf O O O Hf Hf O O O O O Hf O O O Hf O O O O O Hf Hf Hf Hf Hf Hf O O Hf O O O O Hf Hf O Hf O O Hf O Hf O O O O Hf Hf Hf O O O O O Gd O O Gd Sc O Sc O O", "tags": "1100011110000011101010000110011010101000100101000000110010011111111111001212111211112212122112111112212212221221121221222122121222221111221212111111111111", "positions_angstrom": [[3.619, 9.618, 14.024], [7.461, 3.77, 10.857], [5.775, 4.204, 5.631], [0.482, 7.724, 6.274], [7.397, 4.171, 7.64], [2.829, 3.687, 10.018], [5.57, 10.206, 11.029], [4.483, 7.459, 11.789], [6.596, 3.818, 12.213], [7.151, 4.893, 6.194], [1.87, 5.605, 8.509], [2.647, 4.184, 8.52], [4.549, 8.046, 6.532], [10.038, 4.964, 7.505], [7.024, 2.646, 9.757], [1.559, 1.868, 11.347], [6.449, 6.446, 9.838], [0.224, 9.252, 5.73], [7.517, 7.687, 9.839], [6.677, 8.81, 7.645], [5.55, 0.756, 12.212], [1.114, 0.074, 6.182], [10.056, 5.0, 5.874], [2.691, 8.866, 8.435], [0.391, 0.531, 7.55], [5.618, 4.145, 14.824], [2.149, 3.43, 11.461], [0.072, 7.45, 7.849], [1.223, 1.496, 5.401], [10.159, 5.877, 9.977], [10.28, 0.248, 12.376], [8.544, 4.627, 5.37], [2.849, 9.236, 9.999], [0.797, 4.043, 5.394], [3.219, 3.345, 12.608], [3.434, 2.932, 5.685], [6.772, 10.165, 9.942], [5.918, 7.465, 7.163], [4.088, 4.281, 7.784], [10.306, 6.548, 5.392], [1.351, 1.221, 14.259], [8.363, 1.619, 7.735], [0.286, 5.98, 8.53], [0.97, 4.476, 11.754], [2.669, 10.062, 6.235], [8.96, 6.26, 13.942], [9.507, 0.617, 8.358], [7.537, 9.067, 8.99], [5.611, 6.534, 8.455], [2.092, 7.518, 6.222], [8.942, 9.605, 8.462], [4.738, 3.371, 6.588], [9.053, 3.74, 11.217], [9.943, 1.071, 9.866], [7.131, 2.637, 8.125], [1.788, 3.089, 7.647], [7.978, 5.002, 14.156], [5.706, 2.26, 7.358], [6.842, 6.506, 6.226], [8.29, 7.734, 14.207], [4.102, 10.268, 10.256], [0.518, 0.665, 10.996], [6.886, 3.861, 13.831], [9.505, 6.117, 12.421], [7.334, 5.164, 10.066], [3.173, 7.949, 10.952], [5.542, 8.753, 11.857], [1.492, 9.948, 10.511], [0.147, 0.131, 13.963], [10.023, 5.047, 11.355], [1.808, 2.898, 6.01], [3.081, 8.616, 6.87], [3.968, 1.98, 14.824], [2.211, 8.756, 22.568], [10.476, 4.567, 17.675], [5.711, 8.754, 22.564], [6.012, 7.826, 18.683], [1.341, 5.976, 17.275], [5.794, 0.214, 18.834], [3.962, 2.356, 22.13], [5.781, 3.89, 19.027], [3.88, 3.899, 18.178], [7.446, 1.533, 16.972], [4.093, 9.098, 17.525], [3.964, 3.826, 20.74], [7.464, 3.825, 20.748], [9.284, 0.585, 17.024], [2.22, 6.313, 22.513], [2.047, 7.415, 18.585], [0.461, 3.829, 20.752], [7.461, 2.352, 22.135], [2.729, 4.156, 16.34], [4.922, 2.211, 17.395], [9.211, 6.312, 22.52], [3.749, 0.531, 18.252], [4.108, 7.427, 18.69], [4.272, 5.813, 17.59], [8.23, 9.189, 16.741], [2.178, 4.754, 18.971], [2.215, 3.505, 22.56], [7.466, 1.1, 20.549], [5.854, 1.837, 15.536], [3.97, 6.354, 20.554], [0.454, 1.103, 20.554], [2.496, 2.297, 18.26], [5.714, 4.943, 21.036], [0.459, 9.074, 20.755], [7.464, 6.352, 20.558], [9.455, 10.131, 18.903], [3.96, 9.074, 20.748], [9.21, 3.503, 22.568], [9.711, 8.272, 15.62], [6.944, 2.189, 18.787], [3.963, 7.605, 22.141], [0.529, 8.82, 18.564], [0.461, 7.608, 22.148], [9.212, 4.944, 21.044], [2.122, 10.094, 19.031], [5.713, 1.06, 22.5], [7.462, 7.604, 22.144], [3.96, 1.099, 20.549], [0.47, 9.65, 16.777], [7.464, 9.072, 20.75], [5.713, 6.31, 22.514], [2.211, 2.165, 15.884], [0.46, 2.356, 22.138], [5.886, -0.142, 15.507], [5.712, 10.188, 21.031], [0.464, 6.355, 20.563], [9.21, 8.755, 22.572], [2.21, 10.191, 21.037], [5.709, 3.502, 22.561], [6.256, 9.005, 17.132], [2.373, 7.08, 15.859], [2.827, 0.426, 16.495], [0.69, 9.105, 14.292], [2.21, 1.064, 22.505], [9.21, 10.192, 21.038], [0.425, 2.977, 18.586], [2.215, 4.945, 21.038], [7.285, 2.365, 14.282], [9.208, 1.061, 22.511], [0.327, 1.917, 16.847], [5.599, 7.725, 15.715], [9.397, 0.241, 14.982], [4.242, 5.879, 15.232], [10.291, 7.314, 17.422], [4.372, 7.05, 13.322], [3.48, 1.17, 12.9], [2.438, 9.12, 15.546], [5.304, 6.368, 10.963], [5.465, 8.928, 14.094], [8.986, 2.439, 18.79], [10.153, 6.336, 15.045]]}, "run_times": ["melt and quench of 2 cells with the learned potential PET-MAD, 64 runs (154 atoms): 2,725 to 5,747 s each on 4 vCPUs (AMD EPYC, Intel Xeon).", "r²SCAN relaxation in VASP, 128 runs (154 atoms): 889 to 4,118 s each on 16 vCPUs (AMD EPYC, Intel Xeon).", "HSE06 single point in VASP, 4 runs (154 atoms): 1,072 to 1,148 s each on 16 vCPUs (AMD EPYC, Intel Xeon)."]}